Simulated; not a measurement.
{"subject": "A step of wet etching: the Si–Si bond of Si(OH)₃–SiH₃, attacked in water by F⁻, with no further water molecules", "context": "The cluster is a free molecule that stands for one site of silicon, with no lattice to hold it. The etchant is met in ammonium fluoride and buffered HF. Clusters and etchants are crossed systematically, so this needn't be a workable etch, and one step's rate isn't a film's etch rate.", "cluster_smiles": "O[Si:1](O)(O)[SiH3:2]", "etchant_smiles": "[F-:3]", "numbered_atoms": "1 is the centre, 2 leaves it, and 3 or an atom like it attacks. Protons on N, O, S and halogens are free to move, so the names are of the starting forms.", "total_charge": -1, "method": {"search": "A learned potential (OrbMol-v2), with a correction for the solvent that we fitted to DFT, searched at random for the complexes, intermediates and saddles, with protons passing directly or by way of the other molecules. It kept only paths on which the named etchant breaks the named bond, though a water may bind the centre too, and which leave the cluster's other bonds whole. So an attack by another of the molecules, on another bond or on a capping group may be faster. Most of that search ran on a quicker network that we taught to copy the potential, which then refined the lowest. All structures are closed shells, so no path by way of radicals, or of the solid's own electrons and holes, was searched.", "structures_and_vibrations": "B3LYP-D4 in PySCF, in a C-PCM continuum of water with SMD's radii (but at least 2 Å for metals), then converged the lowest candidates, followed each saddle downhill to both its ends by relaxations in short steps, and gave the vibrations, by differences of its forces. Its basis is def2-SVP on H to F, and def2-TZVP on heavier atoms without the main groups' f functions, with diffuse functions on N, chalcogens and halogens. Every structure, vibration and energy here is from DFT or beyond. ", "energies": "Final energies are single points by PySCF, in the def2-TZVPD basis with density fitting, in SMD's continuum of water at 25 °C, with SMD18's radii for Br and I and at least 2 Å for each metal. Elements past Kr have def2's scalar-relativistic core potentials, and there is no other relativity, no spin–orbit coupling and no counterpoise correction. The second continuum is C-PCM, with 1.2 times the van der Waals radii (1.32 Å for H, and at least 2.4 Å for metals) and no surface tensions. The values in a vacuum are on the same structures. There most ions with two or more negative charges don't bind their last electrons, which only the basis holds in. CCSD(T) is a composite estimate of its basis limit in a vacuum, with ωB97M-V's solvation energy added: Hartree–Fock in quadruple zeta, MP2's correlation extrapolated from triple and quadruple zeta (both by PySCF), and Psi4's DLPNO-CCSD(T) less its local MP2 in triple zeta, with its normal cut-offs, but for a tight one on pairs and looser ones on triples. The bases are jun-cc-pV(n+d)Z for H, B to F and Al to Cl, cc-pwCVnZ for the d block, and aug-cc-pwCVnZ less its highest diffuse shell for the heavier p block, with core potentials from Cu on. The d block's outer cores and the heavier p block's d shells are correlated, and other cores are frozen. On 14 small reactions of ours, the local approximation was 0.014 eV (0.6% of their mean size) from canonical CCSD(T) on average, and at most 0.04 eV (3%), and bound every complex a little too weakly.", "charges_and_bond_orders": "Charges, Wiberg's bond orders (both in intrinsic atomic orbitals) and frontier levels are ωB97M-V's in SMD. Atoms are numbered by their lines in that point's own structure, and angles are in degrees.", "free_energies": "A free energy adds to each method's energy the zero-point and thermal terms of a rigid rotor and harmonic oscillator, with Grimme's free-rotor entropy for soft modes, at 1 mol/L. Each state is the lowest arrangement that was found for it, with no symmetry number or entropy of conformers, so values are for one bond. Changes of conformer and of hydrogen bonds, the moves of protons away from an intermediate's centre or within the reactants' and products' complexes, and a metal's uptake of water are all taken to be fast.", "barriers_and_rates": "The barrier is the largest rise in free energy along the path, from the separate reactants, their complex, or any intermediate that is reached before that rise's top. B3LYP-D4, with estimated thermal terms, judges which minima off the path are so reached. But where such a minimum seemed deep enough to raise the barrier, and its way in lay within about 30 kJ/mol of that top, ωB97M-V at 25 °C settles it for all methods. Every method's barrier is along the path that is lowest by ωB97M-V, which needn't be its own lowest. Rates are Eyring's, with no tunnelling or recrossing. The continuum is that of pure water at 25 °C at every temperature, which is a rough stand-in for a hot or concentrated bath, and its own entropy is counted in the energy. Bringing molecules together costs a gas's entropy here, so a barrier from the separate reactants probably grows too fast with temperature, by roughly 15 kJ/mol in 100 K, and these rates give no reliable activation energy."}, "known_errors": "These calculations missed their check against measurements, in every method. On 31 measured rates of molecules in water, ωB97M-V's barriers are 13 kJ/mol (17%) off on average, which is over a hundredfold in rate. It orders 49 of 53 clearly different pairs of molecules' rates rightly, but its differences are about as far off as the measured ones are large. Against 19 etch rates of Si, Ge and their compounds, each taken as one site's barrier, it's 27 kJ/mol (30%) off, and orders only 16 of 21 clear pairs rightly, so it doesn't predict selectivities. Its 22 activation energies are 30 kJ/mol (51%) too low on average. No molecule tested an oxidation, fluoride's attack on Si, or any bond of Si or Ge but Si–O, and nothing tested HfO₂, ZrO₂, a low-k film or any III–V compound but AlN. For Si–Si and Si–H bonds, ωB97M-V's barriers are 4 kJ/mol (5%) off on average against five etch rates of silicon, in baths with no oxidant. The continuum alone hydrates a small ion too weakly, so with few waters the separate reactants lie too high, by tens of kJ/mol where there are none, and the levels above them are too low. The barrier can still be much higher, with so little water to carry a proton or hydrate the group that leaves. In our own tests, three new searches in place of the one, with an earlier and less thorough way of following them up, moved 102 barriers by 4 kJ/mol (6%) on average, 13 of them by over 10, and by at most 26. Converging and vibrating the structures again in a triple-zeta basis on every atom moved 21 smaller cases' barriers by 1.2 kJ/mol (1.4%) on average, and by at most 4. The forces leave out the grid's response. Adding it, on a finer grid, moved 34 structures' free energies by 0.3 kJ/mol on average (0.4% of a typical barrier), and by at most 3.", "separate_reactants": {"about": "The zero of every level is the cluster alone at 1 mol/L, and the etchant together with its waters at 1 mol/L, each in the continuum.", "cluster": {"centre": "Si2", "centre's_charge": 1.56, "centre's_neighbours": [{"atoms": "Si2–Si5", "group": "SiH₃, which leaves", "length_ang": 2.341, "bond_order": 0.9, "charge": 0.3}, {"atoms": "Si2–O1", "group": "OH", "length_ang": 1.649, "bond_order": 0.74, "charge": -0.91, "hydrogen_bonds_accepted": 0, "angle_from_the_leaving_atom": 114}, {"atoms": "Si2–O3", "group": "OH", "length_ang": 1.648, "bond_order": 0.76, "charge": -0.91, "hydrogen_bonds_accepted": 0, "angle_from_the_leaving_atom": 105}, {"atoms": "Si2–O4", "group": "OH", "length_ang": 1.649, "bond_order": 0.74, "charge": -0.91, "hydrogen_bonds_accepted": 0, "angle_from_the_leaving_atom": 114}], "highest_filled_eV": -10.131, "lowest_empty_eV": 0.69}, "etchant_with_its_waters": {"molecules": "F⁻", "highest_filled_eV": -10.196}}, "mechanism": "associative: the centre takes a new group, and the bond breaks afterwards", "lowest_path_found": [{"point": "the reactants' complex", "molecules": "Si₂H₆O₃ + F⁻", "free_energy_at_25_C_kJ_per_mol": {"ωB97M-V": -40.9, "PBE0-D3(BJ)": -47.1, "r²SCAN-D4": -54.5, "LC-ωPBE-D3(BJ)": -38.9, "CCSD(T)": -42.4, "ωB97M-V in C-PCM": -40.2}, "energy_without_thermal_terms_by_ωB97M-V_kJ_per_mol": -59.3, "centre": "Si2", "centre's_charge": 1.57, "centre's_neighbours": [{"atoms": "Si2–Si5", "group": "SiH₃, which leaves", "length_ang": 2.35, "bond_order": 0.87, "charge": 0.24}, {"atoms": "Si2–O1", "group": "OH", "length_ang": 1.661, "bond_order": 0.71, "charge": -0.92, "hydrogen_bonds_accepted": 0, "angle_from_the_leaving_atom": 111}, {"atoms": "Si2–O3", "group": "OH", "length_ang": 1.661, "bond_order": 0.71, "charge": -0.93, "hydrogen_bonds_accepted": 0, "angle_from_the_leaving_atom": 110}, {"atoms": "Si2–O4", "group": "OH", "length_ang": 1.61, "bond_order": 0.87, "charge": -1.01, "hydrogen_bonds_accepted": 0, "angle_from_the_leaving_atom": 111}]}, {"point": "saddle 1", "what": "Between the two ends of its descents, Si2–F6 forms.", "unstable_mode_per_cm": "84i", "that_mode_mostly_changes": ["Si2–F6"], "free_energy_at_25_C_kJ_per_mol": {"ωB97M-V": -23.4, "PBE0-D3(BJ)": -19.7, "r²SCAN-D4": -30.1, "LC-ωPBE-D3(BJ)": -15.6, "CCSD(T)": -21.6, "ωB97M-V in C-PCM": -22.1}, "energy_without_thermal_terms_by_ωB97M-V_kJ_per_mol": -55.0, "centre": "Si2", "centre's_charge": 1.56, "centre's_neighbours": [{"atoms": "Si2–Si5", "group": "SiH₃, which leaves", "length_ang": 2.334, "bond_order": 0.88, "charge": 0.28}, {"atoms": "Si2–O1", "group": "OH", "length_ang": 1.657, "bond_order": 0.72, "charge": -0.94, "hydrogen_bonds_accepted": 0, "angle_from_the_leaving_atom": 114}, {"atoms": "Si2–O3", "group": "OH", "length_ang": 1.667, "bond_order": 0.7, "charge": -0.93, "hydrogen_bonds_accepted": 0, "angle_from_the_leaving_atom": 111}, {"atoms": "Si2–O4", "group": "OH", "length_ang": 1.662, "bond_order": 0.71, "charge": -0.94, "hydrogen_bonds_accepted": 0, "angle_from_the_leaving_atom": 112}, {"atoms": "Si2–F6", "group": "F", "length_ang": 2.485, "bond_order": 0.11, "charge": -0.82, "hydrogen_bonds_accepted": 0, "angle_from_the_leaving_atom": 75}]}, {"point": "intermediate 1", "what": "an adduct", "molecules": "Si₂H₆O₃F⁻", "free_energy_at_25_C_kJ_per_mol": {"ωB97M-V": -51.0, "PBE0-D3(BJ)": -44.9, "r²SCAN-D4": -55.3, "LC-ωPBE-D3(BJ)": -40.2, "CCSD(T)": -51.6, "ωB97M-V in C-PCM": -45.9}, "energy_without_thermal_terms_by_ωB97M-V_kJ_per_mol": -85.7, "centre": "Si2", "centre's_charge": 1.58, "centre's_neighbours": [{"atoms": "Si2–Si5", "group": "SiH₃, which leaves", "length_ang": 2.355, "bond_order": 0.85, "charge": 0.24}, {"atoms": "Si2–O1", "group": "OH", "length_ang": 1.695, "bond_order": 0.68, "charge": -0.93, "hydrogen_bonds_accepted": 0, "angle_from_the_leaving_atom": 122}, {"atoms": "Si2–O3", "group": "OH", "length_ang": 1.741, "bond_order": 0.59, "charge": -0.97, "hydrogen_bonds_accepted": 0, "angle_from_the_leaving_atom": 93}, {"atoms": "Si2–O4", "group": "OH", "length_ang": 1.695, "bond_order": 0.68, "charge": -0.94, "hydrogen_bonds_accepted": 0, "angle_from_the_leaving_atom": 122}, {"atoms": "Si2–F6", "group": "F", "length_ang": 1.816, "bond_order": 0.41, "charge": -0.69, "hydrogen_bonds_accepted": 0, "angle_from_the_leaving_atom": 84}]}, {"point": "saddle 2", "what": "Between the two ends of its descents, Si2–Si5 breaks.", "unstable_mode_per_cm": "104i", "that_mode_mostly_changes": ["Si2–Si5"], "free_energy_at_25_C_kJ_per_mol": {"ωB97M-V": -42.2, "PBE0-D3(BJ)": -37.6, "r²SCAN-D4": -46.3, "LC-ωPBE-D3(BJ)": -16.9, "CCSD(T)": -41.7, "ωB97M-V in C-PCM": -44.3}, "energy_without_thermal_terms_by_ωB97M-V_kJ_per_mol": -67.0, "centre": "Si2", "centre's_charge": 1.91, "centre's_neighbours": [{"atoms": "Si2–Si5", "group": "SiH₃, which leaves", "length_ang": 3.205, "bond_order": 0.23, "charge": -0.27}, {"atoms": "Si2–O1", "group": "OH", "length_ang": 1.646, "bond_order": 0.74, "charge": -0.91, "hydrogen_bonds_accepted": 0, "angle_from_the_leaving_atom": 82}, {"atoms": "Si2–O3", "group": "OH", "length_ang": 1.645, "bond_order": 0.74, "charge": -0.91, "hydrogen_bonds_accepted": 0, "angle_from_the_leaving_atom": 82}, {"atoms": "Si2–O4", "group": "OH", "length_ang": 1.645, "bond_order": 0.74, "charge": -0.92, "hydrogen_bonds_accepted": 0, "angle_from_the_leaving_atom": 82}, {"atoms": "Si2–F6", "group": "F", "length_ang": 1.631, "bond_order": 0.57, "charge": -0.62, "hydrogen_bonds_accepted": 0, "angle_from_the_leaving_atom": 180}]}, {"point": "intermediate 2", "what": "an intermediate with the bond broken and a new group on the centre", "molecules": "SiH₃O₃F + SiH₃⁻", "free_energy_at_25_C_kJ_per_mol": {"ωB97M-V": -54.7, "PBE0-D3(BJ)": -51.1, "r²SCAN-D4": -62.9, "LC-ωPBE-D3(BJ)": -28.5, "CCSD(T)": -55.9, "ωB97M-V in C-PCM": -57.1}, "energy_without_thermal_terms_by_ωB97M-V_kJ_per_mol": -74.3, "centre": "Si2", "centre's_charge": 2.0, "centre's_neighbours": [{"atoms": "Si2–Si5", "group": "SiH₃, which leaves", "length_ang": 3.944, "bond_order": 0, "charge": -0.26}, {"atoms": "Si2–O1", "group": "OH", "length_ang": 1.615, "bond_order": 0.8, "charge": -0.95, "hydrogen_bonds_accepted": 0, "angle_from_the_leaving_atom": 52}, {"atoms": "Si2–O3", "group": "OH", "length_ang": 1.627, "bond_order": 0.76, "charge": -0.92, "hydrogen_bonds_accepted": 0, "angle_from_the_leaving_atom": 150}, {"atoms": "Si2–O4", "group": "OH", "length_ang": 1.63, "bond_order": 0.76, "charge": -0.92, "hydrogen_bonds_accepted": 0, "angle_from_the_leaving_atom": 64}, {"atoms": "Si2–F6", "group": "F", "length_ang": 1.614, "bond_order": 0.61, "charge": -0.6, "hydrogen_bonds_accepted": 0, "angle_from_the_leaving_atom": 108}]}, {"point": "saddle 3", "what": "Between the two ends of its descents, H8 moves from O3 to Si5.", "unstable_mode_per_cm": "938i", "that_mode_mostly_changes": ["O3–H8", "Si5–H8"], "free_energy_at_25_C_kJ_per_mol": {"ωB97M-V": -53.4, "PBE0-D3(BJ)": -52.2, "r²SCAN-D4": -68.7, "LC-ωPBE-D3(BJ)": -30.9, "CCSD(T)": -53.0, "ωB97M-V in C-PCM": -53.2}, "energy_without_thermal_terms_by_ωB97M-V_kJ_per_mol": -63.0, "centre": "Si2", "centre's_charge": 1.98, "centre's_neighbours": [{"atoms": "Si2–Si5", "group": "SiH₃, which leaves", "length_ang": 4.077, "bond_order": 0, "charge": -0.08}, {"atoms": "Si2–O1", "group": "OH", "length_ang": 1.637, "bond_order": 0.74, "charge": -0.92, "hydrogen_bonds_accepted": 0, "angle_from_the_leaving_atom": 146}, {"atoms": "Si2–O3", "group": "OH", "length_ang": 1.595, "bond_order": 0.89, "charge": -1.01, "hydrogen_bonds_accepted": 0, "angle_from_the_leaving_atom": 42}, {"atoms": "Si2–O4", "group": "OH", "length_ang": 1.642, "bond_order": 0.73, "charge": -0.93, "hydrogen_bonds_accepted": 0, "angle_from_the_leaving_atom": 74}, {"atoms": "Si2–F6", "group": "F", "length_ang": 1.621, "bond_order": 0.59, "charge": -0.6, "hydrogen_bonds_accepted": 0, "angle_from_the_leaving_atom": 111}], "other_changing_bonds": [{"atoms": "O3–H8", "length_ang": 1.172, "bond_order": 0.45}, {"atoms": "Si5–H8", "length_ang": 1.911, "bond_order": 0.47}]}, {"point": "the products' complex", "molecules": "SiH₂O₃F⁻ + SiH₄", "free_energy_at_25_C_kJ_per_mol": {"ωB97M-V": -143.8, "PBE0-D3(BJ)": -122.8, "r²SCAN-D4": -143.5, "LC-ωPBE-D3(BJ)": -122.8, "CCSD(T)": -147.2, "ωB97M-V in C-PCM": -127.7}, "energy_without_thermal_terms_by_ωB97M-V_kJ_per_mol": -161.6, "centre": "Si2", "centre's_charge": 1.9, "centre's_neighbours": [{"atoms": "Si2–Si5", "group": "SiH₄, which leaves", "length_ang": 4.053, "bond_order": 0, "charge": 0.58}, {"atoms": "Si2–O1", "group": "OH", "length_ang": 1.66, "bond_order": 0.69, "charge": -0.94, "hydrogen_bonds_accepted": 0}, {"atoms": "Si2–O3", "group": "O", "length_ang": 1.56, "bond_order": 1.13, "charge": -1.22, "hydrogen_bonds_accepted": 0}, {"atoms": "Si2–O4", "group": "OH", "length_ang": 1.664, "bond_order": 0.68, "charge": -0.94, "hydrogen_bonds_accepted": 0}, {"atoms": "Si2–F6", "group": "F", "length_ang": 1.64, "bond_order": 0.56, "charge": -0.62, "hydrogen_bonds_accepted": 0}]}], "barrier": {"at_25_C_kJ_per_mol": {"ωB97M-V": 17.5, "PBE0-D3(BJ)": 27.4, "r²SCAN-D4": 24.4, "LC-ωPBE-D3(BJ)": 23.3, "CCSD(T)": 20.8, "ωB97M-V in C-PCM": 18.1}, "range_over_the_methods_kJ_per_mol": 9.9, "that_range_as_percent_of_ωB97M-V's_barrier": 57, "by_ωB97M-V_it_runs": "from the reactants' complex to saddle 1", "its_parts_by_ωB97M-V_kJ_per_mol": {"energy_in_a_vacuum": -23.5, "the_continuum": 27.8, "zero_point_energy": 8.3, "thermal_enthalpy": -2.7, "minus_T_times_entropy": 7.6}, "the_same_rise_by_the_structures'_B3LYP-D4_kJ_per_mol": 30.5}, "rates": [{"celsius": 25, "barrier_by_ωB97M-V_kJ_per_mol": 17.5, "log10_of_the_rate_per_second_with_1_mol_per_L_of_etchant": {"ωB97M-V": 9.7, "PBE0-D3(BJ)": 8.0, "r²SCAN-D4": 8.5, "LC-ωPBE-D3(BJ)": 8.7, "CCSD(T)": 9.1, "ωB97M-V in C-PCM": 9.6}, "log10_of_the_dilute_rate_constant_from_the_separate_reactants_by_ωB97M-V_L_per_mol_s": "so high that the reactants' meeting would limit it"}, {"celsius": 80, "barrier_by_ωB97M-V_kJ_per_mol": 18.5, "log10_of_the_rate_per_second_with_1_mol_per_L_of_etchant": {"ωB97M-V": 10.1, "PBE0-D3(BJ)": 8.7, "r²SCAN-D4": 9.1, "LC-ωPBE-D3(BJ)": 9.3, "CCSD(T)": 9.6, "ωB97M-V in C-PCM": 10.0}}], "net_reaction": {"about": "That bond's reaction with the neutral reagent, between separate molecules in the continuum with no explicit water, each at 1 mol/L but for water, which is pure. Against eight measured equilibria, ωB97M-V's net reactions are 28 kJ/mol (109%) too favourable for the four in which HF replaces a borate's OH, and 6 (47%) off on average for the rest. Against the NBS tables (Wagman et al., J. Phys. Chem. Ref. Data 11, Suppl. 2, 1982), ωB97M-V in SMD hydrates a lone HF 14 kJ/mol (43%) too weakly, and a water 4 kJ/mol (16%) too strongly, which by itself makes the side with HF too high.", "smiles": "F + O[Si](O)(O)[SiH3] >> O[Si](O)(O)F + [SiH4]", "free_energy_at_25_C_kJ_per_mol": {"ωB97M-V": -163.8, "PBE0-D3(BJ)": -142.8, "r²SCAN-D4": -160.7, "LC-ωPBE-D3(BJ)": -148.9, "CCSD(T)": -160.9, "ωB97M-V in C-PCM": -165.5}, "energy_without_thermal_terms_by_ωB97M-V_kJ_per_mol": -155.5}, "starts_in_the_search": 13586, "series": ["Si–SiH₃, with OH or SiH₃ on the centre, in which what changes is the number of SiH₃ groups on the centre", "Si–SiH₃, with H or OH on the centre, in which what changes is the number of OH groups on the centre", "Si–SiH₃, with OH or F on the centre, in which what changes is the number of F groups on the centre", "M(OH)₃–M′H₃, in which what changes is the elements M and M′", "Si(OH)₃ bound to a larger piece of Si or SiGe, in which what changes is the group that leaves", "Si(OH)₃ bound to a substituted Si, in which what changes is the group that leaves", "Si(OH)₃ bound to a dopant, in which what changes is the group that leaves", "Si(OH)₃–SiH₃ with each etchant"], "structures_ang": {"the separate cluster": ["O -1.732 -1.015 0.006", "Si -0.203 -0.495 -0.323", "O 0.936 -1.598 0.124", "O -0.298 -0.325 -1.960", "Si 0.374 1.481 0.791", "H -1.951 -1.254 0.920", "H 0.886 -2.505 -0.220", "H 0.492 -0.037 -2.441", "H 0.319 1.281 2.263", "H -0.574 2.564 0.421", "H 1.750 1.904 0.418"], "the reactants' complex": ["O 1.703 1.359 -0.578", "Si 0.411 0.706 0.238", "O -0.377 2.112 0.641", "O 0.867 -0.144 1.527", "Si -0.911 -0.591 -1.208", "F 0.173 -2.370 1.938", "H 2.401 0.747 -0.855", "H -1.156 2.031 1.211", "H 0.535 -1.186 1.708", "H -2.154 -1.054 -0.532", "H -0.175 -1.797 -1.677", "H -1.316 0.186 -2.413"], "saddle 1": ["O -0.237 1.844 0.822", "Si -0.601 0.289 0.378", "O -2.182 0.500 -0.106", "O -0.701 -0.775 1.652", "Si 0.714 -0.534 -1.366", "F 1.701 0.190 1.308", "H 0.679 1.795 1.165", "H -2.637 -0.265 -0.487", "H 0.212 -0.859 1.993", "H -0.092 -0.829 -2.590", "H 1.391 -1.805 -0.994", "H 1.751 0.450 -1.776"], "intermediate 1": ["O -1.061 -0.765 1.552", "Si 0.046 0.021 0.538", "O -0.711 1.573 0.759", "O 1.492 0.522 1.269", "Si -0.237 0.082 -1.799", "F 0.822 -1.588 0.211", "H -0.874 -1.712 1.632", "H -0.755 1.861 1.684", "H 2.148 -0.189 1.302", "H -1.038 -1.084 -2.282", "H -0.908 1.295 -2.359", "H 1.076 -0.018 -2.506"], "saddle 2": ["O -0.671 -0.502 1.861", "Si -1.189 0.525 0.685", "O -1.937 -0.122 -0.631", "O -0.392 1.952 0.499", "Si 1.407 -0.613 -0.811", "F -2.514 1.097 1.445", "H 0.144 -0.973 1.620", "H -1.316 -0.532 -1.254", "H 0.463 1.848 0.050", "H 1.221 -1.367 -2.119", "H 2.266 -1.640 -0.088", "H 2.518 0.328 -1.256"], "intermediate 2": ["O -1.111 -1.021 0.399", "Si -1.551 0.296 -0.424", "O -2.965 0.927 0.076", "O -0.397 1.447 -0.456", "Si 2.108 -0.926 0.390", "F -1.892 -0.110 -1.948", "H -0.094 -1.174 0.470", "H -3.038 1.262 0.983", "H 0.533 1.164 -0.350", "H 3.060 -0.812 1.572", "H 2.279 0.518 -0.114", "H 3.069 -1.571 -0.599"], "saddle 3": ["O -0.764 -1.303 2.782", "Si -0.857 -0.383 1.431", "O -0.606 -1.150 0.055", "O 0.111 0.927 1.637", "Si 0.776 0.406 -2.220", "F -2.385 0.149 1.525", "H 0.066 -1.770 2.961", "H -0.083 -0.569 -0.819", "H 0.460 1.358 0.841", "H 1.310 1.783 -1.873", "H -0.036 0.746 -3.453", "H 2.008 -0.194 -2.868"], "the products' complex": ["O 0.321 -0.353 -2.271", "Si 0.538 -1.416 -1.015", "O 1.640 -1.102 0.044", "O -0.989 -1.681 -0.409", "Si -0.297 1.728 1.404", "F 0.854 -2.770 -1.884", "H 0.162 0.569 -2.023", "H -0.811 0.477 2.011", "H -1.026 -1.920 0.528", "H -1.054 2.882 1.953", "H 1.140 1.894 1.727", "H -0.479 1.690 -0.067"]}, "run_times": ["search by a learned potential (OrbMol-v2) plus a model of solvation, 2 runs (11 to 12 atoms): 36 to 744 s each on 16 vCPUs (AMD EPYC).", "convergence of saddles, with the descents to their ends, by B3LYP-D4 in C-PCM water, in PySCF, 3 runs (12 atoms): 204 to 435 s each on 4 vCPUs (AMD EPYC, Intel Xeon).", "relaxation of the lowest candidates by B3LYP-D4 in C-PCM water, in PySCF, 10 runs (1 to 12 atoms): 10 to 176 s each on 4 vCPUs (AMD EPYC, Intel Xeon).", "vibrations by B3LYP-D4 in C-PCM water, in PySCF, 11 runs (2 to 12 atoms): 7 to 332 s each on 4 vCPUs (AMD EPYC, Intel Xeon).", "search by a learned potential (OrbMol-v2) plus a model of solvation, 3 runs (2 to 8 atoms): 11 to 142 s each on 4 vCPUs (AMD EPYC).", "def2-TZVPD single points in PySCF, in four functionals in SMD water, and in ωB97M-V also in C-PCM and a vacuum, 12 runs (1 to 12 atoms): 8 to 155 s each on 4 vCPUs (AMD EPYC, Intel Xeon)."]}